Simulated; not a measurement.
{"formula": "Sr2NiWO6", "space_group": "C2/m", "property": "relaxed structure and formation energy", "method": {"name": "r²SCAN+U (U = 2.4 eV on Ni and 3 eV on W)", "program": "dft", "known_error": "On oxides and halides with a U in our tests, it missed measured formation enthalpies by 0.03 eV per atom and volumes by 1% on average. Its competing phases and elements may have used any of our builds. Put on one zero, their energies agreed within 0.13 meV per atom in nine of ten, but about one magnetic run in fifty ended in another state."}, "notes": ["A learned potential took the relaxation's first steps, and DFT finished it. No distortion of lower symmetry was looked for, except any that an order of spins or orbitals brings, so the crystal may be unstable against one.", "The values with spin–orbit coupling rest on a further run, with no atom moved and the spins started along c. All the others leave it out.", "The energies of the metals with a U, and of O₂, F₂ and Cl₂, each have a shift that is fitted to measured formation enthalpies.", "A label such as O1 counts that element's sites, in the structure's order.", "The formation energy is relative to fcc Sr (ferromagnetic in r²SCAN, unlike the real metal; the moments lower that metal by about 8 meV per Sr atom), Ni's fitted energy, W's fitted energy and O₂'s fitted energy.", "Its gap is called direct or indirect in the zone of the magnetic cell, which is twice as large as the crystal's primitive cell and folds its bands.", "The formation energy isn't corrected for spin–orbit coupling.", "In our tests on oxides of divalent Mn or Ni, the gap in r²SCAN with a U was mostly too narrow, by up to 1.8 eV.", "r²SCAN+U can choose the wrong magnetic order, or give one to a crystal that really has none."], "values": {"formation_energy_eV_per_atom": -2.628, "energy_above_hull_meV_per_atom": 0, "band_gap_eV": 3.57, "gap_is_direct": false, "least_direct_gap_eV": 3.58, "density_g_per_cm3": 6.94, "volume_Å3_per_atom": 12.3, "magnetic_order": "antiferromagnetic", "kind_of_order_is_decided_in_this_method": true, "net_moment_μB_per_formula_unit": 0.0, "band_gap_with_spin_orbit_eV": 3.52, "dimensions_of_bonding": 3, "is_polar": false, "nearest_neighbours_Å": {"W–O": 1.92, "Ni–O": 2.06, "Sr–O": 2.54}, "neighbours": {"Sr": "12 O at 2.54 to 3.08 Å [SrO₁₂ cuboctahedron]", "Ni": "6 O at 2.06 Å [NiO₆ octahedron]", "W": "6 O at 1.92 Å [WO₆ octahedron]", "O1": "1 W at 1.92 Å, 1 Ni at 2.06 Å (W–O–Ni 163°) and 4 Sr (1 at 2.54, 2 at 2.80 and 1 at 3.08 Å)", "O2": "1 W at 1.92 Å, 1 Ni at 2.06 Å (W–O–Ni 168°) and 4 Sr (2 at 2.64, 1 at 2.94 and 1 at 2.95 Å)"}, "shortest_distances_of_other_pairs_Å": {"Sr–Ni": 3.41, "Sr–W": 3.41, "Sr–Sr": 3.92, "Ni–W": 3.93}, "lowest_mixture_of_other_formulas": [{"formula": "Sr2WO5", "space_group": "C2/m", "share_of_atoms": 0.8, "formation_energy_eV_per_atom": -2.944, "structure_is_from": "our own calculations"}, {"formula": "NiO", "space_group": "Fm-3m", "share_of_atoms": 0.2, "formation_energy_eV_per_atom": -1.234, "structure_is_from": "the Materials Project"}], "energy_above_that_mixture_meV_per_atom": -26}, "measured": ["Measured at an unlisted temperature, in space group I4/m: a = 5.557 Å and c = 7.913 Å (Iwanaga et al., Materials Research Bulletin 35, 449, 2000; COD 1526460). The relaxed volume is 0.7% larger. The relaxed crystal is less symmetric than the measured one: its cell's shape differs by strains of up to 0.6%, and its atoms are displaced by up to 0.21 Å.", "The measured optical gap is 3.17 eV, from a Tauc plot for direct transitions, at room temperature, by diffuse reflectance, on a powder, for the crystal whose published structure has space group I4/m (Mohamed Saadon et al., Scientific Reports, 2023).", "The measured magnetic order is antiferromagnetic, collinear, of type II, k = (1/2, 0, 1/2), at 1.5 K, by neutron diffraction, on a powder, for the crystal whose published structure has space group I4/m (Su et al., arXiv:2303.14370, 2023).", "The measured ordered moment of its Ni atoms is 1.9 ± 0.2 μB, at 1.5 K, by neutron diffraction, on a powder, for the crystal whose published structure has space group I4/m (Su et al., arXiv:2303.14370, 2023).", "The measured Néel temperature is 56 K, from the magnetic susceptibility, on a polycrystal, for the crystal whose published structure has space group I4/m (Su et al., arXiv:2303.14370, 2023).", "The measured Weiss temperature is −92.8 K, fitted from 200 to 300 K, from the magnetic susceptibility, on a polycrystal, for the crystal whose published structure has space group I4/m (Su et al., arXiv:2303.14370, 2023).", "Another published value of the Weiss temperature is −175 K, for the crystal whose published structure has space group I4/m (quoted by Thompson et al., arXiv:1312.6553, 2013).", "The measured highest Raman-active phonon that isn't an LO mode is 850 cm⁻¹, at room temperature, by Raman spectroscopy, on a nanocrystalline powder, for the crystal whose published structure has space group I4/m (Bijelić et al., Molecules, 2020).", "A real order can be non-collinear, or repeat over a longer distance than any of the few arrangements that are calculated.", "An ordered moment that is measured by neutrons includes the orbital part, and in an antiferromagnet is lowered by zero-point fluctuations of the spins, while a calculated one is the spin within a sphere.", "Measured on Sr2NiWO6 (I4/m): band gap 3.17 eV (powder, diffuse reflectance).", "Measured on Sr2NiWO6 (I4/m): band gap 3.3 eV (powder, UV-vis diffuse reflectance).", "Measured on Sr2NiWO6 (tetragonal double perovskite, I4/m): density 6.97 g/cm³ (powder, nanostructure, 292 K, X-ray density, nanocrystalline, 49 nm crystallites, XRD Rietveld refinement).", "Measured on Sr2NiWO6 (I4/m): volume 12.22 Å³/atom (diffraction)."], "structure": {"cell": {"a": 9.658, "b": 5.571, "c": 5.615, "beta": 125.49}, "sites": [["Sr", "4i", 0.2506, 0, 0.7481], ["Ni", "2a", 0, 0, 0], ["W", "2d", 0, 0.5, 0.5], ["O", "4i", 0.2592, 0, 0.2081], ["O", "8j", 0.0267, 0.258, 0.2868]], "relaxed_in": "r²SCAN+U (U = 2.4 eV on Ni and 3 eV on W)", "before_relaxation": {"source": "a calculated one from the Alexandria database", "space_group": "C2/m", "cell": {"a": 9.778, "b": 5.642, "c": 5.688, "beta": 125.47}, "sites": [["Sr", "4i", 0.2506, 0, 0.7464], ["Ni", "2a", 0, 0, 0], ["W", "2d", 0, 0.5, 0.5], ["O", "4i", 0.2586, 0, 0.2005], ["O", "8j", 0.0307, 0.257, 0.2902]]}}, "notes_on_the_results": {"notes": ["The hull is built from a list of measured and predicted phases of these elements, in the same method. Most of those were relaxed by a learned potential and then loosely by DFT, which in a few left the potential's cell as it was. Where a further search of such a phase's structure and magnetic order ended lower and lowers the hull, that result counts.", "Through its 12 O, Sr shares faces with 6 Sr, 4 Ni and 4 W, and corners with 12 Sr. Through its 6 O, Ni shares faces with 8 Sr, and corners with 6 W. Through its 6 O, W shares faces with 8 Sr, and corners with 6 Ni.", "Another structure of this formula, a measured one (COD 1526460) in space group I4/m, is level with the crystal, and has nearly the same volume.", "Occupations of the d shells' natural orbitals, out of 1 for each spin, with U = 2.4 eV on Ni and 3 eV on W: Ni, majority 1.00 × 3, 0.99 × 2 and minority 0.99 × 3, 0.14 × 2; W, 0.40, 0.39, 0.35 × 3 in both spins."]}, "run_times": {"relaxation_and_ground_state": ["The learned potential PET-OMat, first guess at the structure, which DFT may not use (10 atoms): 9 s on 4 vCPUs (Intel Xeon).", "r²SCAN+U single point, 7 runs: from 7 s (10 atoms, 4×4×4 k-mesh, light settings) to 15 s (20 atoms, 32 k-points, spin-polarised, light settings) on 4 vCPUs (AMD EPYC), summing to 84 s.", "r²SCAN+U single point, 5 runs (spin-polarised): from 6 s (20 atoms, 32 k-points, light settings) to 22 s (20 atoms, 192 k-points) on 16 vCPUs (AMD EPYC), summing to 56 s.", "r²SCAN+U relaxation (10 atoms, 4×4×4 k-mesh, spin-polarised, 5 steps): 10 s on 16 vCPUs (AMD EPYC).", "r²SCAN+U single point with band energies, 2 runs (20 atoms, 192 k-points, spin-polarised): 21 s (bands at 30 k-points) and 29 s (bands at 90 k-points) on 16 vCPUs (AMD EPYC).", "r²SCAN+U single point with band energies (20 atoms, 24 k-points, bands at 9 k-points, spin-polarised): 21 s on 4 vCPUs (AMD EPYC).", "r²SCAN+U+SOC single point with band energies (20 atoms, 24 k-points, bands at 9 k-points): 28 s on 16 vCPUs (AMD EPYC).", "Together these used 46 vCPU-minutes."]}}